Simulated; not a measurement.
{"series": "The ions of Ta(NH2)X, in the gas", "what_changes": "the ligand X", "about": "These values are gathered from the members' own records, and the series may have further members that aren't given here. A pair of members is compared in the methods that have both. The methods disagree on it if two put it in opposite orders, each by more than any stated margin, and it's otherwise too close to tell if one is within that margin. Signs are counted likewise. A percentage is null where the mean size is within the margin. Agreement between methods doesn't show that they're right.", "quantities": [{"quantity": "the vertical ionisation energy, in eV", "methods_and_checks": ["Single points in PySCF, in a triple-zeta basis with diffuse functions (quadruple zeta for CCSD(T)), on ωB97X-D3(BJ) structures, with a shared spin–orbit shift and, unless the value is vertical, zero-point energy. A member may never have been made. The check that follows covers only the members that are marked as within it. On 24 measured vertical ionisation energies of transition metals' compounds (d⁰ and d¹⁰ halides and oxides, metallocenes and two carbonyls), ωB97M-V is off by a mean of 0.22 eV (2.3%), which passes the limit of 5% that was set beforehand, as do its trends."], "members": [{"member": "TaF(NH2) (X = F)", "note": "The methods disagree on the spin of TaF(NH2): the quartet is lower in PBE0-D3(BJ), by up to 0.08 eV. The relaxed TaF(NH2) is taken as the doublet in every method. In the reference determinant of B2GP-PLYP-D3(BJ), TaF(NH2) is a mixture of spins (⟨S²⟩ is 1.31, against 0.75 for a pure doublet), which makes B2GP-PLYP-D3(BJ) less sure.", "ωB97M-V": 7.52, "PBE0-D3(BJ)": 7.32, "r²SCAN-D4": 7.33, "B2GP-PLYP-D3(BJ)": 7.32, "CCSD(T)": 7.45}, {"member": "TaCl(NH2) (X = Cl)", "note": "The methods disagree on the spin of TaCl(NH2): the quartet is lower in PBE0-D3(BJ) and r²SCAN-D4, by up to 0.13 eV. The relaxed TaCl(NH2) is taken as the doublet in every method. In ωB97M-V, TaCl(NH2) is a mixture of spins (⟨S²⟩ is 0.95, against 0.75 for a pure doublet), and no energy is corrected for that.", "ωB97M-V": 7.44, "PBE0-D3(BJ)": 7.23, "r²SCAN-D4": 7.25, "B2GP-PLYP-D3(BJ)": 7.24, "CCSD(T)": 7.36}, {"member": "Ta(NH2)2 (X = NH2, amido)", "ωB97M-V": 6.67, "PBE0-D3(BJ)": 6.42, "r²SCAN-D4": 6.39, "B2GP-PLYP-D3(BJ)": 6.54, "CCSD(T)": 6.65}], "agreement": {"margin": 0.05, "all methods": {"on_each_member's_sign": {"agree": 3, "disagree": 0}, "on_each_pair's_order": {"agree": 3, "disagree": 0}}, "PBE0-D3(BJ) against ωB97M-V": {"on_each_member's_sign": {"agree": 3, "disagree": 0}, "on_each_pair's_order": {"agree": 3, "disagree": 0}, "mean_difference": -0.22, "mean_absolute_difference_as_percent_of_the_mean_size": 3.1, "mean_absolute_difference_in_changes_between_members_as_percent_of_their_mean_size": 5.9}, "r²SCAN-D4 against ωB97M-V": {"on_each_member's_sign": {"agree": 3, "disagree": 0}, "on_each_pair's_order": {"agree": 3, "disagree": 0}, "mean_difference": -0.22, "mean_absolute_difference_as_percent_of_the_mean_size": 3.1, "mean_absolute_difference_in_changes_between_members_as_percent_of_their_mean_size": 10.6}, "B2GP-PLYP-D3(BJ) against ωB97M-V": {"on_each_member's_sign": {"agree": 3, "disagree": 0}, "on_each_pair's_order": {"agree": 3, "disagree": 0}, "mean_difference": -0.177, "mean_absolute_difference_as_percent_of_the_mean_size": 2.5, "mean_absolute_difference_in_changes_between_members_as_percent_of_their_mean_size": 8.2}, "CCSD(T) against ωB97M-V": {"on_each_member's_sign": {"agree": 3, "disagree": 0}, "on_each_pair's_order": {"agree": 3, "disagree": 0}, "mean_difference": -0.0567, "mean_absolute_difference_as_percent_of_the_mean_size": 0.8, "mean_absolute_difference_in_changes_between_members_as_percent_of_their_mean_size": 7.1}}}, {"quantity": "the adiabatic ionisation energy, in eV", "methods_and_checks": ["Single points in PySCF, in a triple-zeta basis with diffuse functions (quadruple zeta for CCSD(T)), on ωB97X-D3(BJ) structures, with a shared spin–orbit shift and, unless the value is vertical, zero-point energy. A member may never have been made. Each ion has the lowest form that any start reached. Other isomers weren't searched for, and may lie lower. The check that follows covers only the members that are marked as within it. On 23 measured adiabatic ionisation energies of transition metals' compounds (small oxides, carbonyls, Cp compounds and three monofluorides), ωB97M-V is off by a mean of 0.22 eV (2.9%), which passes the limit of 5% that was set beforehand, as do its trends."], "members": [{"member": "TaF(NH2) (X = F)", "note": "The methods disagree on the spin of TaF(NH2): the quartet is lower in PBE0-D3(BJ), by up to 0.08 eV. The relaxed TaF(NH2) is taken as the doublet in every method. In the reference determinant of B2GP-PLYP-D3(BJ), TaF(NH2) is a mixture of spins (⟨S²⟩ is 1.31, against 0.75 for a pure doublet), which makes B2GP-PLYP-D3(BJ) less sure. Its own record has more doubts.", "ωB97M-V": 7.33, "PBE0-D3(BJ)": 7.12, "r²SCAN-D4": 7.13, "B2GP-PLYP-D3(BJ)": 7.18, "CCSD(T)": 7.33}, {"member": "TaCl(NH2) (X = Cl)", "note": "The methods disagree on the spin of TaCl(NH2): the quartet is lower in PBE0-D3(BJ) and r²SCAN-D4, by up to 0.13 eV. The relaxed TaCl(NH2) is taken as the doublet in every method. In ωB97M-V, TaCl(NH2) is a mixture of spins (⟨S²⟩ is 0.95, against 0.75 for a pure doublet), and no energy is corrected for that. Its own record has more doubts.", "ωB97M-V": 7.23, "PBE0-D3(BJ)": 7.01, "r²SCAN-D4": 7.02, "B2GP-PLYP-D3(BJ)": 7.07, "CCSD(T)": 7.22}, {"member": "Ta(NH2)2 (X = NH2, amido)", "note": "The singlet of Ta(NH2)2⁺ lies too close to its triplet to be sure of its spin.", "ωB97M-V": 6.5, "PBE0-D3(BJ)": 6.23, "r²SCAN-D4": 6.21, "B2GP-PLYP-D3(BJ)": 6.39, "CCSD(T)": 6.52}], "agreement": {"margin": 0.05, "all methods": {"on_each_member's_sign": {"agree": 3, "disagree": 0}, "on_each_pair's_order": {"agree": 3, "disagree": 0}}, "PBE0-D3(BJ) against ωB97M-V": {"on_each_member's_sign": {"agree": 3, "disagree": 0}, "on_each_pair's_order": {"agree": 3, "disagree": 0}, "mean_difference": -0.233, "mean_absolute_difference_as_percent_of_the_mean_size": 3.3, "mean_absolute_difference_in_changes_between_members_as_percent_of_their_mean_size": 7.2}, "r²SCAN-D4 against ωB97M-V": {"on_each_member's_sign": {"agree": 3, "disagree": 0}, "on_each_pair's_order": {"agree": 3, "disagree": 0}, "mean_difference": -0.233, "mean_absolute_difference_as_percent_of_the_mean_size": 3.3, "mean_absolute_difference_in_changes_between_members_as_percent_of_their_mean_size": 10.8}, "B2GP-PLYP-D3(BJ) against ωB97M-V": {"on_each_member's_sign": {"agree": 3, "disagree": 0}, "on_each_pair's_order": {"agree": 3, "disagree": 0}, "mean_difference": -0.14, "mean_absolute_difference_as_percent_of_the_mean_size": 2.0, "mean_absolute_difference_in_changes_between_members_as_percent_of_their_mean_size": 6.0}, "CCSD(T) against ωB97M-V": {"on_each_member's_sign": {"agree": 3, "disagree": 0}, "on_each_pair's_order": {"agree": 3, "disagree": 0}, "mean_difference": 0.00333, "mean_absolute_difference_as_percent_of_the_mean_size": 0.1, "mean_absolute_difference_in_changes_between_members_as_percent_of_their_mean_size": 3.6}}}, {"quantity": "the adiabatic electron affinity, in eV", "methods_and_checks": ["Single points in PySCF, in a triple-zeta basis with diffuse functions (quadruple zeta for CCSD(T)), on ωB97X-D3(BJ) structures, with a shared spin–orbit shift and, unless the value is vertical, zero-point energy. A member may never have been made. Each ion has the lowest form that any start reached. Other isomers weren't searched for, and may lie lower. The check that follows covers only the members that are marked as within it. On 36 measured adiabatic electron affinities of transition metals' compounds (mostly oxides and carbonyls, with only two halides), ωB97M-V is off by a mean of 0.20 eV (9.8%), which passes the limit of 12% that was set beforehand, as do its trends."], "members": [{"member": "TaF(NH2) (X = F)", "note": "The methods disagree on the spin of TaF(NH2): the quartet is lower in PBE0-D3(BJ), by up to 0.08 eV. The relaxed TaF(NH2) is taken as the doublet in every method. The methods disagree on the spin of TaF(NH2)⁻: the singlet is lower in r²SCAN-D4, by up to 0.06 eV. The relaxed TaF(NH2)⁻ is taken as the triplet in every method. Its own record has more doubts.", "ωB97M-V": 0.7, "PBE0-D3(BJ)": 0.68, "r²SCAN-D4": 0.5, "B2GP-PLYP-D3(BJ)": 0.73, "CCSD(T)": 0.8}, {"member": "TaCl(NH2) (X = Cl)", "note": "The methods disagree on the spin of TaCl(NH2): the quartet is lower in PBE0-D3(BJ) and r²SCAN-D4, by up to 0.13 eV. The relaxed TaCl(NH2) is taken as the doublet in every method. The methods disagree on the spin of TaCl(NH2)⁻: the singlet is lower in r²SCAN-D4, by up to 0.06 eV. The relaxed TaCl(NH2)⁻ is taken as the triplet in every method. Its own record has more doubts.", "ωB97M-V": 0.87, "PBE0-D3(BJ)": 0.82, "r²SCAN-D4": 0.64, "B2GP-PLYP-D3(BJ)": 0.9, "CCSD(T)": 0.97}, {"member": "Ta(NH2)2 (X = NH2, amido)", "note": "In the reference determinant of B2GP-PLYP-D3(BJ), Ta(NH2)2⁻ is a mixture of spins (⟨S²⟩ is 2.30, against 2.00 for a pure triplet), which makes B2GP-PLYP-D3(BJ) less sure.", "ωB97M-V": 0.22, "PBE0-D3(BJ)": 0.26, "r²SCAN-D4": 0.16, "B2GP-PLYP-D3(BJ)": 0.16, "CCSD(T)": 0.33}], "agreement": {"margin": 0.05, "all methods": {"on_each_member's_sign": {"agree": 3, "disagree": 0}, "on_each_pair's_order": {"agree": 3, "disagree": 0}}, "PBE0-D3(BJ) against ωB97M-V": {"on_each_member's_sign": {"agree": 3, "disagree": 0}, "on_each_pair's_order": {"agree": 3, "disagree": 0}, "mean_difference": -0.01, "mean_absolute_difference_as_percent_of_the_mean_size": 6.1, "mean_absolute_difference_in_changes_between_members_as_percent_of_their_mean_size": 13.8}, "r²SCAN-D4 against ωB97M-V": {"on_each_member's_sign": {"agree": 3, "disagree": 0}, "on_each_pair's_order": {"agree": 3, "disagree": 0}, "mean_difference": -0.163, "mean_absolute_difference_as_percent_of_the_mean_size": 27.4, "mean_absolute_difference_in_changes_between_members_as_percent_of_their_mean_size": 26.2}, "B2GP-PLYP-D3(BJ) against ωB97M-V": {"on_each_member's_sign": {"agree": 3, "disagree": 0}, "on_each_pair's_order": {"agree": 3, "disagree": 0}, "mean_difference": 0.0, "mean_absolute_difference_as_percent_of_the_mean_size": 6.7, "mean_absolute_difference_in_changes_between_members_as_percent_of_their_mean_size": 13.8}, "CCSD(T) against ωB97M-V": {"on_each_member's_sign": {"agree": 3, "disagree": 0}, "on_each_pair's_order": {"agree": 3, "disagree": 0}, "mean_difference": 0.103, "mean_absolute_difference_as_percent_of_the_mean_size": 17.3, "mean_absolute_difference_in_changes_between_members_as_percent_of_their_mean_size": 1.5}}}, {"quantity": "the peak of the total cross section for ionisation by electrons, in Å²", "methods_and_checks": ["The binary-encounter-Bethe (BEB) model, on PySCF's Hartree–Fock orbitals with its threshold moved to DFT's ionisation energy, or on G₀W₀'s levels from ωB97X-D3(BJ). Both have core potentials beyond Ne. On 1 measured peak cross section of a transition metal's compound, BEB on Hartree–Fock's levels is off by 0.30 Å² (2.0%), but that is too few to judge."], "members": [{"member": "TaF(NH2) (X = F)", "note": "The methods disagree on the spin of TaF(NH2): the quartet is lower in PBE0-D3(BJ), by up to 0.08 eV. The relaxed TaF(NH2) is taken as the doublet in every method. In the reference determinant of B2GP-PLYP-D3(BJ), TaF(NH2) is a mixture of spins (⟨S²⟩ is 1.31, against 0.75 for a pure doublet), which makes B2GP-PLYP-D3(BJ) less sure.", "BEB on Hartree–Fock's levels": 8.53, "BEB on G₀W₀'s levels": 9.96}, {"member": "TaCl(NH2) (X = Cl)", "note": "The methods disagree on the spin of TaCl(NH2): the quartet is lower in PBE0-D3(BJ) and r²SCAN-D4, by up to 0.13 eV. The relaxed TaCl(NH2) is taken as the doublet in every method. In ωB97M-V, TaCl(NH2) is a mixture of spins (⟨S²⟩ is 0.95, against 0.75 for a pure doublet), and no energy is corrected for that.", "BEB on Hartree–Fock's levels": 11.1, "BEB on G₀W₀'s levels": 12.7}, {"member": "Ta(NH2)2 (X = NH2, amido)", "BEB on Hartree–Fock's levels": 11.0, "BEB on G₀W₀'s levels": 12.9}], "agreement": {"BEB on G₀W₀'s levels against BEB on Hartree–Fock's levels": {"on_each_member's_sign": {"agree": 3, "disagree": 0}, "on_each_pair's_order": {"agree": 2, "disagree": 1}, "mean_difference": 1.64, "mean_absolute_difference_as_percent_of_the_mean_size": 16.1, "mean_absolute_difference_in_changes_between_members_as_percent_of_their_mean_size": 18.3}}}, {"quantity": "the mean static electronic polarisability, in Å³", "methods_and_checks": ["ωB97M-V without its VV10 term, in PySCF, with all electrons in x2c-TZVPPall and diffuse functions. The polarisability is the electronic part alone, from the dipole in small static fields. The check that follows covers only the members that are marked as within it. On 16 measured polarisabilities (of hydrides, halides, three metallocenes and OsO4), ωB97M-V is off by a mean of 0.31 Å³ (3.6%), which passes the limit of 6% that was set beforehand, as do its trends."], "members": [{"member": "TaF(NH2) (X = F)", "note": "The methods disagree on the spin of TaF(NH2): the quartet is lower in PBE0-D3(BJ), by up to 0.08 eV. The relaxed TaF(NH2) is taken as the doublet in every method. In the reference determinant of B2GP-PLYP-D3(BJ), TaF(NH2) is a mixture of spins (⟨S²⟩ is 1.31, against 0.75 for a pure doublet), which makes B2GP-PLYP-D3(BJ) less sure.", "ωB97M-V": 10.5}, {"member": "TaCl(NH2) (X = Cl)", "note": "The methods disagree on the spin of TaCl(NH2): the quartet is lower in PBE0-D3(BJ) and r²SCAN-D4, by up to 0.13 eV. The relaxed TaCl(NH2) is taken as the doublet in every method. In ωB97M-V, TaCl(NH2) is a mixture of spins (⟨S²⟩ is 0.95, against 0.75 for a pure doublet), and no energy is corrected for that.", "ωB97M-V": 12.2}, {"member": "Ta(NH2)2 (X = NH2, amido)", "ωB97M-V": 13.3}]}]}